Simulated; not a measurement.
{"series": "Wet etching of SiF–Si at a corner of a ten-atom cage cut from silicon and capped with H, as on a (111) face, with 3 further water molecules", "what_changes": "the etchant", "about": "These values are gathered from the members' own records, and the series may have further members that aren't given here. A pair of members is compared in the methods that have both. The methods disagree on it if two put it in opposite orders, each by more than any stated margin, and it's otherwise too close to tell if one is within that margin. Signs are counted likewise. A percentage is null where the mean size is within the margin. Agreement between methods doesn't show that they're right.", "quantities": [{"quantity": "the free-energy barrier at 25 °C, in kJ/mol, as the largest rise from the separate reactants, their complex or an intermediate", "methods_and_checks": ["Each cluster is a free molecule, whose name gives the bond that breaks after a dash, or as atoms 1 and 2 of its SMILES, and one step's rate isn't a film's etch rate. The functionals' values are def2-TZVPD single points by PySCF 2.15.1, in SMD water unless another continuum is named, on B3LYP-D4's structures, which a learned potential proposed, and with B3LYP-D4's vibrations. Any CCSD(T) is Psi4 1.11's DLPNO, with MP2's correction to the basis limit and ωB97M-V's solvation. The separate reactants are the cluster alone, and the etchant with its waters, each at 1 mol/L but for water, which is pure. Every method's barrier is along the path whose top is the lowest found by ωB97M-V, though it may start from a minimum beside that path, and every method's highest free energy is on that same path, which needn't be the lowest by the other methods. These calculations missed their check against measurements. ωB97M-V's barriers are 13 kJ/mol (17%) off on average for molecules in water, and order 49 of 53 clearly different pairs rightly, but its differences are about as far off as the measured ones are large. Against films' etch rates it's 27 kJ/mol (30%) off for Si, Ge and their compounds, and 44 (54%) too low for metals' oxides. It orders only 24 of 35 clear pairs of films rightly, and wrongly makes nitride faster than silica in dilute HF, and Ge slower than Si in H₂O₂.", {"for": ["OH⁻", "H₃O⁺ (hydrolysis)", "water, helped by H₃PO₄", "water, helped by NH₃", "OH⁻ with N(CH₃)₄⁺"], "about": "Water's own path also runs in such a bath, so a barrier above water's doesn't mean that this etchant slows the step."}, {"for": ["H₃O⁺ (hydrolysis)"], "about": "H₃O⁺ has to stay beside the bond, and one of its own few waters attacks, so its barrier is probably higher than in a bath. "}, {"for": ["HF with H₃O⁺", "F⁻ with NH₄⁺", "HF₂⁻ with NH₄⁺", "OH⁻ with N(CH₃)₄⁺", "H₂O₂ with HF, as an oxidant", "H₂O₂ with F⁻, as an oxidant", "H₂O₂ with NH₃, as an oxidant", "H₂O₂ with HCl, as an oxidant", "peracetic acid with HF, as an oxidant", "H₂SO₅, as an oxidant"], "about": "The etchant's parts start together, and the cost of bringing them together from a dilute bath is left out."}, {"for": ["H₂O₂, as an oxidant", "HO₂⁻, as an oxidant", "peracetic acid, as an oxidant", "H₂O₂ with HF, as an oxidant", "H₂O₂ with F⁻, as an oxidant", "H₂O₂ with NH₃, as an oxidant", "H₂O₂ with HCl, as an oxidant", "peracetic acid with HF, as an oxidant", "H₂SO₅, as an oxidant"], "about": "In our oxidations by peroxides, ωB97M-V is on average 14 kJ/mol (about 12% of the barrier) above CCSD(T) at 100 highest saddles whose O–O is over 1.7 Å, by up to 49, but on average level with it at 292 shorter ones. So a barrier with a long O–O is probably too high, and its choice between two mechanisms with unlike O–O lengths is unreliable."}, {"for": ["H₂O₂, as an oxidant", "HO₂⁻, as an oxidant", "peracetic acid, as an oxidant", "H₂O₂ with HF, as an oxidant", "H₂O₂ with F⁻, as an oxidant", "H₂O₂ with NH₃, as an oxidant", "H₂O₂ with HCl, as an oxidant", "peracetic acid with HF, as an oxidant", "H₂SO₅, as an oxidant", "ClO⁻, as an oxidant"], "about": "The products' complex is the lowest oxidised form that was found, which may lie further steps beyond the last saddle."}, {"for": ["ClO⁻, as an oxidant"], "about": "The search sought only the transfer of the oxidant's O, and not of its Cl, which may be much faster."}], "members": [{"member": "water", "note": "Associative. Its record lists a doubt.", "ωB97M-V": 101.6, "PBE0-D3(BJ)": 105.7, "r²SCAN-D4": 101.9, "LC-ωPBE-D3(BJ)": 117.9, "ωB97M-V in C-PCM": 113.0}, {"member": "OH⁻", "note": "Associative.", "ωB97M-V": 49.0, "PBE0-D3(BJ)": 51.9, "r²SCAN-D4": 45.8, "LC-ωPBE-D3(BJ)": 54.7, "ωB97M-V in C-PCM": 50.6}, {"member": "H₃O⁺ (hydrolysis)", "note": "Associative. Its record lists a doubt.", "PBE0-D3(BJ)": 165.9, "r²SCAN-D4": 162.3, "LC-ωPBE-D3(BJ)": 185.9, "ωB97M-V in C-PCM": 193.2}, {"member": "HF", "note": "Associative. Its record lists a doubt.", "ωB97M-V": 100.1, "PBE0-D3(BJ)": 108.5, "r²SCAN-D4": 103.9, "LC-ωPBE-D3(BJ)": 124.0, "ωB97M-V in C-PCM": 117.3}, {"member": "F⁻", "note": "Associative. Its record lists a doubt.", "ωB97M-V": 69.8, "PBE0-D3(BJ)": 86.9, "r²SCAN-D4": 78.5, "LC-ωPBE-D3(BJ)": 103.5, "ωB97M-V in C-PCM": 66.4}, {"member": "HF₂⁻", "note": "Associative.", "ωB97M-V": 93.9, "PBE0-D3(BJ)": 96.0, "r²SCAN-D4": 87.1, "LC-ωPBE-D3(BJ)": 113.7, "ωB97M-V in C-PCM": 92.8}, {"member": "HF with H₃O⁺", "note": "Associative. Its zero leaves out the coming together of HF and H₃O⁺ from a dilute bath, whose free energy is +21 kJ/mol by ωB97M-V at 1 mol/L, from three waters round each.", "ωB97M-V": 120.7, "PBE0-D3(BJ)": 131.1, "r²SCAN-D4": 127.4, "LC-ωPBE-D3(BJ)": 144.2, "ωB97M-V in C-PCM": 145.9}, {"member": "F⁻ with NH₄⁺", "note": "Associative. Its zero leaves out the coming together of F⁻ and NH₄⁺ from a dilute bath, whose free energy is −6 kJ/mol by ωB97M-V at 1 mol/L, from three waters round each. Its record lists a doubt.", "ωB97M-V": 85.9, "PBE0-D3(BJ)": 103.5, "r²SCAN-D4": 94.8, "LC-ωPBE-D3(BJ)": 119.5, "ωB97M-V in C-PCM": 82.1}, {"member": "HF₂⁻ with NH₄⁺", "note": "Associative. Its zero leaves out the coming together of HF₂⁻ and NH₄⁺ from a dilute bath, whose free energy is +11 kJ/mol by ωB97M-V at 1 mol/L, from three waters round each.", "ωB97M-V": 84.8, "PBE0-D3(BJ)": 93.5, "r²SCAN-D4": 88.0, "LC-ωPBE-D3(BJ)": 108.0, "ωB97M-V in C-PCM": 93.9}, {"member": "water, helped by H₃PO₄", "note": "Associative.", "ωB97M-V": 107.0, "PBE0-D3(BJ)": 106.1, "r²SCAN-D4": 104.6, "LC-ωPBE-D3(BJ)": 119.5, "ωB97M-V in C-PCM": 110.5}, {"member": "water, helped by NH₃", "note": "Associative.", "ωB97M-V": 49.8, "PBE0-D3(BJ)": 47.7, "r²SCAN-D4": 44.0, "LC-ωPBE-D3(BJ)": 62.8, "ωB97M-V in C-PCM": 54.8}, {"member": "OH⁻ with N(CH₃)₄⁺", "note": "Associative. Its zero leaves out the coming together of C₄H₁₂N⁺ and OH⁻ from a dilute bath, whose free energy is +6 kJ/mol by ωB97M-V at 1 mol/L, from three waters round each.", "ωB97M-V": 42.2, "PBE0-D3(BJ)": 44.3, "r²SCAN-D4": 42.5, "LC-ωPBE-D3(BJ)": 45.8, "ωB97M-V in C-PCM": 40.9}, {"member": "NH₂O⁻", "note": "Associative.", "ωB97M-V": 45.2, "PBE0-D3(BJ)": 57.5, "ωB97M-V in C-PCM": 49.6}, {"member": "H₂O₂, as an oxidant", "note": "Oxidation in several steps.", "ωB97M-V": 87.4, "PBE0-D3(BJ)": 74.0, "r²SCAN-D4": 54.1, "LC-ωPBE-D3(BJ)": 105.4, "ωB97M-V in C-PCM": 96.6}, {"member": "HO₂⁻, as an oxidant", "note": "Oxidation in several steps.", "ωB97M-V": 52.0, "PBE0-D3(BJ)": 51.7, "r²SCAN-D4": 55.2, "LC-ωPBE-D3(BJ)": 82.7, "ωB97M-V in C-PCM": 56.2}, {"member": "peracetic acid, as an oxidant", "note": "Oxidation in several steps.", "ωB97M-V": 85.5, "PBE0-D3(BJ)": 74.7, "r²SCAN-D4": 62.8, "LC-ωPBE-D3(BJ)": 104.0, "ωB97M-V in C-PCM": 107.7}, {"member": "H₂O₂ with HF, as an oxidant", "note": "Oxidation in several steps. Its zero leaves out the coming together of HF and H₂O₂ from a dilute bath, whose free energy is +10 kJ/mol by ωB97M-V at 1 mol/L, from three waters round each. Its record lists a doubt.", "ωB97M-V": 84.8, "PBE0-D3(BJ)": 74.3, "r²SCAN-D4": 63.6, "LC-ωPBE-D3(BJ)": 101.5, "ωB97M-V in C-PCM": 99.3}, {"member": "H₂O₂ with F⁻, as an oxidant", "note": "Oxidation in several steps. Its zero leaves out the coming together of F⁻ and H₂O₂ from a dilute bath, whose free energy is −6 kJ/mol by ωB97M-V at 1 mol/L, from three waters round each.", "ωB97M-V": 89.1, "PBE0-D3(BJ)": 83.8, "r²SCAN-D4": 72.8, "LC-ωPBE-D3(BJ)": 110.2, "ωB97M-V in C-PCM": 83.1}, {"member": "H₂O₂ with NH₃, as an oxidant", "note": "Oxidation in several steps. Its zero leaves out the coming together of NH₃ and H₂O₂ from a dilute bath, whose free energy is +3 kJ/mol by ωB97M-V at 1 mol/L, from three waters round each.", "ωB97M-V": 40.9, "PBE0-D3(BJ)": 39.1, "r²SCAN-D4": 34.3, "LC-ωPBE-D3(BJ)": 55.4, "ωB97M-V in C-PCM": 49.7}, {"member": "H₂O₂ with HCl, as an oxidant", "note": "Oxidation in several steps. Its zero leaves out the coming together of Cl⁻, H₃O⁺ and H₂O₂ from a dilute bath, whose free energy is +42 kJ/mol by ωB97M-V at 1 mol/L, from three waters round each.", "ωB97M-V": 100.0, "PBE0-D3(BJ)": 91.9, "r²SCAN-D4": 80.7, "LC-ωPBE-D3(BJ)": 117.5, "ωB97M-V in C-PCM": 112.0}, {"member": "peracetic acid with HF, as an oxidant", "note": "Oxidation in several steps. Its zero leaves out the coming together of C₂H₄O₃ and HF from a dilute bath, whose free energy is +7 kJ/mol by ωB97M-V at 1 mol/L, from three waters round each.", "ωB97M-V": 85.7, "PBE0-D3(BJ)": 76.9, "r²SCAN-D4": 61.6, "LC-ωPBE-D3(BJ)": 102.2, "ωB97M-V in C-PCM": 93.8}, {"member": "H₂SO₅, as an oxidant", "note": "Oxidation in one step. Its zero leaves out the coming together of HSO₅⁻ and H₃O⁺ from a dilute bath, whose free energy is +20 kJ/mol by ωB97M-V at 1 mol/L, from three waters round each.", "ωB97M-V": 113.0, "PBE0-D3(BJ)": 101.5, "r²SCAN-D4": 75.2, "LC-ωPBE-D3(BJ)": 128.1, "ωB97M-V in C-PCM": 140.5}, {"member": "ClO⁻, as an oxidant", "note": "Oxidation in several steps. Its record lists a doubt.", "ωB97M-V": 40.9, "PBE0-D3(BJ)": 45.7, "r²SCAN-D4": 42.7, "LC-ωPBE-D3(BJ)": 52.4, "ωB97M-V in C-PCM": 41.0}]}, {"quantity": "the path's highest free energy above the separate reactants at 25 °C, in kJ/mol", "methods_and_checks": ["Each cluster is a free molecule, whose name gives the bond that breaks after a dash, or as atoms 1 and 2 of its SMILES, and one step's rate isn't a film's etch rate. The functionals' values are def2-TZVPD single points by PySCF 2.15.1, in SMD water unless another continuum is named, on B3LYP-D4's structures, which a learned potential proposed, and with B3LYP-D4's vibrations. Any CCSD(T) is Psi4 1.11's DLPNO, with MP2's correction to the basis limit and ωB97M-V's solvation. The separate reactants are the cluster alone, and the etchant with its waters, each at 1 mol/L but for water, which is pure. Every method's barrier is along the path whose top is the lowest found by ωB97M-V, though it may start from a minimum beside that path, and every method's highest free energy is on that same path, which needn't be the lowest by the other methods. These calculations missed their check against measurements. ωB97M-V's barriers are 13 kJ/mol (17%) off on average for molecules in water, and order 49 of 53 clearly different pairs rightly, but its differences are about as far off as the measured ones are large. Against films' etch rates it's 27 kJ/mol (30%) off for Si, Ge and their compounds, and 44 (54%) too low for metals' oxides. It orders only 24 of 35 clear pairs of films rightly, and wrongly makes nitride faster than silica in dilute HF, and Ge slower than Si in H₂O₂.", {"for": ["OH⁻", "H₃O⁺ (hydrolysis)", "water, helped by H₃PO₄", "water, helped by NH₃", "OH⁻ with N(CH₃)₄⁺"], "about": "Water's own path also runs in such a bath, so a barrier above water's doesn't mean that this etchant slows the step."}, {"for": ["H₃O⁺ (hydrolysis)"], "about": "H₃O⁺ has to stay beside the bond, and one of its own few waters attacks, so its barrier is probably higher than in a bath. "}, {"for": ["HF with H₃O⁺", "F⁻ with NH₄⁺", "HF₂⁻ with NH₄⁺", "OH⁻ with N(CH₃)₄⁺", "H₂O₂ with HF, as an oxidant", "H₂O₂ with F⁻, as an oxidant", "H₂O₂ with NH₃, as an oxidant", "H₂O₂ with HCl, as an oxidant", "peracetic acid with HF, as an oxidant", "H₂SO₅, as an oxidant"], "about": "The etchant's parts start together, and the cost of bringing them together from a dilute bath is left out."}, {"for": ["H₂O₂, as an oxidant", "HO₂⁻, as an oxidant", "peracetic acid, as an oxidant", "H₂O₂ with HF, as an oxidant", "H₂O₂ with F⁻, as an oxidant", "H₂O₂ with NH₃, as an oxidant", "H₂O₂ with HCl, as an oxidant", "peracetic acid with HF, as an oxidant", "H₂SO₅, as an oxidant"], "about": "In our oxidations by peroxides, ωB97M-V is on average 14 kJ/mol (about 12% of the barrier) above CCSD(T) at 100 highest saddles whose O–O is over 1.7 Å, by up to 49, but on average level with it at 292 shorter ones. So a barrier with a long O–O is probably too high, and its choice between two mechanisms with unlike O–O lengths is unreliable."}, {"for": ["H₂O₂, as an oxidant", "HO₂⁻, as an oxidant", "peracetic acid, as an oxidant", "H₂O₂ with HF, as an oxidant", "H₂O₂ with F⁻, as an oxidant", "H₂O₂ with NH₃, as an oxidant", "H₂O₂ with HCl, as an oxidant", "peracetic acid with HF, as an oxidant", "H₂SO₅, as an oxidant", "ClO⁻, as an oxidant"], "about": "The products' complex is the lowest oxidised form that was found, which may lie further steps beyond the last saddle."}, {"for": ["ClO⁻, as an oxidant"], "about": "The search sought only the transfer of the oxidant's O, and not of its Cl, which may be much faster."}], "members": [{"member": "water", "ωB97M-V": 101.6, "PBE0-D3(BJ)": 105.7, "r²SCAN-D4": 101.9, "LC-ωPBE-D3(BJ)": 117.9, "ωB97M-V in C-PCM": 113.0}, {"member": "OH⁻", "ωB97M-V": 49.0, "PBE0-D3(BJ)": 51.9, "r²SCAN-D4": 45.8, "LC-ωPBE-D3(BJ)": 54.7, "ωB97M-V in C-PCM": 50.6}, {"member": "H₃O⁺ (hydrolysis)", "PBE0-D3(BJ)": 165.9, "r²SCAN-D4": 162.3, "LC-ωPBE-D3(BJ)": 185.9, "ωB97M-V in C-PCM": 193.2}, {"member": "HF", "ωB97M-V": 100.1, "PBE0-D3(BJ)": 108.5, "r²SCAN-D4": 103.9, "LC-ωPBE-D3(BJ)": 124.0, "ωB97M-V in C-PCM": 117.3}, {"member": "F⁻", "ωB97M-V": 69.8, "PBE0-D3(BJ)": 86.9, "r²SCAN-D4": 78.5, "LC-ωPBE-D3(BJ)": 103.5, "ωB97M-V in C-PCM": 66.4}, {"member": "HF₂⁻", "ωB97M-V": 93.9, "PBE0-D3(BJ)": 96.0, "r²SCAN-D4": 87.1, "LC-ωPBE-D3(BJ)": 113.7, "ωB97M-V in C-PCM": 92.8}, {"member": "HF with H₃O⁺", "ωB97M-V": 120.7, "PBE0-D3(BJ)": 131.1, "r²SCAN-D4": 127.4, "LC-ωPBE-D3(BJ)": 144.2, "ωB97M-V in C-PCM": 145.9}, {"member": "F⁻ with NH₄⁺", "ωB97M-V": 85.9, "PBE0-D3(BJ)": 103.5, "r²SCAN-D4": 94.8, "LC-ωPBE-D3(BJ)": 119.5, "ωB97M-V in C-PCM": 82.1}, {"member": "HF₂⁻ with NH₄⁺", "ωB97M-V": 84.8, "PBE0-D3(BJ)": 93.5, "r²SCAN-D4": 88.0, "LC-ωPBE-D3(BJ)": 108.0, "ωB97M-V in C-PCM": 93.9}, {"member": "water, helped by H₃PO₄", "ωB97M-V": 107.0, "PBE0-D3(BJ)": 106.1, "r²SCAN-D4": 104.6, "LC-ωPBE-D3(BJ)": 119.5, "ωB97M-V in C-PCM": 110.5}, {"member": "water, helped by NH₃", "ωB97M-V": 49.8, "PBE0-D3(BJ)": 47.7, "r²SCAN-D4": 44.0, "LC-ωPBE-D3(BJ)": 62.8, "ωB97M-V in C-PCM": 54.8}, {"member": "OH⁻ with N(CH₃)₄⁺", "ωB97M-V": 42.2, "PBE0-D3(BJ)": 44.3, "r²SCAN-D4": 42.5, "LC-ωPBE-D3(BJ)": 45.8, "ωB97M-V in C-PCM": 40.9}, {"member": "NH₂O⁻", "ωB97M-V": 37.5, "PBE0-D3(BJ)": 52.1, "ωB97M-V in C-PCM": 49.6}, {"member": "H₂O₂, as an oxidant", "ωB97M-V": 87.4, "PBE0-D3(BJ)": 74.0, "r²SCAN-D4": 54.1, "LC-ωPBE-D3(BJ)": 105.4, "ωB97M-V in C-PCM": 96.6}, {"member": "HO₂⁻, as an oxidant", "ωB97M-V": 49.7, "PBE0-D3(BJ)": 51.7, "r²SCAN-D4": 45.6, "LC-ωPBE-D3(BJ)": 82.7, "ωB97M-V in C-PCM": 47.3}, {"member": "peracetic acid, as an oxidant", "ωB97M-V": 85.5, "PBE0-D3(BJ)": 74.7, "r²SCAN-D4": 62.8, "LC-ωPBE-D3(BJ)": 104.0, "ωB97M-V in C-PCM": 107.7}, {"member": "H₂O₂ with HF, as an oxidant", "ωB97M-V": 84.8, "PBE0-D3(BJ)": 74.3, "r²SCAN-D4": 63.6, "LC-ωPBE-D3(BJ)": 101.5, "ωB97M-V in C-PCM": 99.3}, {"member": "H₂O₂ with F⁻, as an oxidant", "ωB97M-V": 89.1, "PBE0-D3(BJ)": 83.8, "r²SCAN-D4": 72.8, "LC-ωPBE-D3(BJ)": 110.2, "ωB97M-V in C-PCM": 83.1}, {"member": "H₂O₂ with NH₃, as an oxidant", "ωB97M-V": 40.9, "PBE0-D3(BJ)": 39.1, "r²SCAN-D4": 34.3, "LC-ωPBE-D3(BJ)": 55.4, "ωB97M-V in C-PCM": 49.7}, {"member": "H₂O₂ with HCl, as an oxidant", "ωB97M-V": 100.0, "PBE0-D3(BJ)": 91.9, "r²SCAN-D4": 80.7, "LC-ωPBE-D3(BJ)": 117.5, "ωB97M-V in C-PCM": 112.0}, {"member": "peracetic acid with HF, as an oxidant", "ωB97M-V": 85.7, "PBE0-D3(BJ)": 76.9, "r²SCAN-D4": 61.6, "LC-ωPBE-D3(BJ)": 102.2, "ωB97M-V in C-PCM": 93.8}, {"member": "H₂SO₅, as an oxidant", "ωB97M-V": 113.0, "PBE0-D3(BJ)": 101.5, "r²SCAN-D4": 75.2, "LC-ωPBE-D3(BJ)": 128.1, "ωB97M-V in C-PCM": 140.5}, {"member": "ClO⁻, as an oxidant", "ωB97M-V": 40.9, "PBE0-D3(BJ)": 45.7, "r²SCAN-D4": 42.7, "LC-ωPBE-D3(BJ)": 52.4, "ωB97M-V in C-PCM": 41.0}]}, {"quantity": "the free energy of the whole reaction with the neutral reagent, between separate molecules with no explicit water at 25 °C, in kJ/mol", "methods_and_checks": ["Each cluster is a free molecule, whose name gives the bond that breaks after a dash, or as atoms 1 and 2 of its SMILES, and one step's rate isn't a film's etch rate. The functionals' values are def2-TZVPD single points by PySCF 2.15.1, in SMD water unless another continuum is named, on B3LYP-D4's structures, which a learned potential proposed, and with B3LYP-D4's vibrations. Any CCSD(T) is Psi4 1.11's DLPNO, with MP2's correction to the basis limit and ωB97M-V's solvation. The separate reactants are the cluster alone, and the etchant with its waters, each at 1 mol/L but for water, which is pure.", "Against eight measured equilibria, ωB97M-V's net reactions are 28 kJ/mol (109%) too favourable for the four in which HF replaces a borate's OH, and 6 (47%) off on average for the rest.", {"for": ["HF"], "about": "Against the NBS tables (Wagman et al., J. Phys. Chem. Ref. Data 11, Suppl. 2, 1982), ωB97M-V in SMD hydrates a lone HF 14 kJ/mol (43%) too weakly, and a water 4 kJ/mol (16%) too strongly, which by itself makes the side with HF too high."}], "members": [{"member": "water", "ωB97M-V": -60.0, "PBE0-D3(BJ)": -38.3, "r²SCAN-D4": -51.3, "LC-ωPBE-D3(BJ)": -45.9, "CCSD(T)": -49.3, "ωB97M-V in C-PCM": -61.3}, {"member": "HF", "ωB97M-V": -88.4, "PBE0-D3(BJ)": -65.6, "r²SCAN-D4": -85.0, "LC-ωPBE-D3(BJ)": -69.6, "CCSD(T)": -80.1, "ωB97M-V in C-PCM": -88.0}, {"member": "H₂O₂, as an oxidant", "ωB97M-V": -499.6, "PBE0-D3(BJ)": -473.5, "r²SCAN-D4": -488.8, "LC-ωPBE-D3(BJ)": -488.4, "CCSD(T)": -505.9, "ωB97M-V in C-PCM": -501.8}, {"member": "peracetic acid, as an oxidant", "ωB97M-V": -502.9, "PBE0-D3(BJ)": -474.5, "r²SCAN-D4": -482.7, "LC-ωPBE-D3(BJ)": -492.8, "CCSD(T)": -506.5, "ωB97M-V in C-PCM": -503.2}, {"member": "H₂SO₅, as an oxidant", "ωB97M-V": -521.7, "PBE0-D3(BJ)": -495.5, "r²SCAN-D4": -503.4, "LC-ωPBE-D3(BJ)": -514.1, "CCSD(T)": -525.7, "ωB97M-V in C-PCM": -523.0}], "agreement": {"margin": 4.0, "all methods": {"on_each_member's_sign": {"agree": 5, "disagree": 0}, "on_each_pair's_order": {"agree": 9, "disagree": 1}}, "PBE0-D3(BJ) against ωB97M-V": {"on_each_member's_sign": {"agree": 5, "disagree": 0}, "on_each_pair's_order": {"agree": 9, "disagree": 0, "too_close_to_tell": 1}, "mean_difference": 25.0, "mean_absolute_difference_as_percent_of_the_mean_size": 7.5, "mean_absolute_difference_in_changes_between_members_as_percent_of_their_mean_size": 1.3}, "r²SCAN-D4 against ωB97M-V": {"on_each_member's_sign": {"agree": 5, "disagree": 0}, "on_each_pair's_order": {"agree": 9, "disagree": 0, "too_close_to_tell": 1}, "mean_difference": 12.3, "mean_absolute_difference_as_percent_of_the_mean_size": 3.7, "mean_absolute_difference_in_changes_between_members_as_percent_of_their_mean_size": 3.2}, "LC-ωPBE-D3(BJ) against ωB97M-V": {"on_each_member's_sign": {"agree": 5, "disagree": 0}, "on_each_pair's_order": {"agree": 9, "disagree": 0, "too_close_to_tell": 1}, "mean_difference": 12.4, "mean_absolute_difference_as_percent_of_the_mean_size": 3.7, "mean_absolute_difference_in_changes_between_members_as_percent_of_their_mean_size": 2.0}, "CCSD(T) against ωB97M-V": {"on_each_member's_sign": {"agree": 5, "disagree": 0}, "on_each_pair's_order": {"agree": 9, "disagree": 0, "too_close_to_tell": 1}, "mean_difference": 1.02, "mean_absolute_difference_as_percent_of_the_mean_size": 2.0, "mean_absolute_difference_in_changes_between_members_as_percent_of_their_mean_size": 3.5}, "ωB97M-V in C-PCM against ωB97M-V": {"on_each_member's_sign": {"agree": 5, "disagree": 0}, "on_each_pair's_order": {"agree": 9, "disagree": 0, "too_close_to_tell": 1}, "mean_difference": -0.94, "mean_absolute_difference_as_percent_of_the_mean_size": 0.3, "mean_absolute_difference_in_changes_between_members_as_percent_of_their_mean_size": 0.5}}}]}